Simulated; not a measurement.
{"formula": "Sr2PdGa2", "space_group": "C2/m", "property": "plasma frequency and Fermi velocity", "method": {"name": "r²SCAN", "program": "The DFT code and BoltzTraP2 26.3.1", "known_error": "In our tests on 28 metals, its plasma frequencies missed the measured ones by 13% in the median and were mostly too high, most of all in the magnets Fe and FeSn, at 1.7 and 2.6 times the measured."}, "notes": ["BoltzTraP2 interpolated the bands from 1713 irreducible k-points. The sums over the Fermi surface are at 300 K, without spin–orbit coupling. The plasma frequency is Drude's, unscreened. All electrons are taken to have one mean free path λ, which isn't calculated. Correlations that make electrons heavier are left out."], "structure": {"cell": {"a": 11.629, "b": 4.384, "c": 11.396, "beta": 115.49}, "sites": [["Sr", "4i", 0.008, 0, 0.1641], ["Sr", "4i", 0.1913, 0, 0.6132], ["Pd", "4i", 0.2967, 0, 0.1651], ["Ga", "4i", 0.3082, 0, 0.9404], ["Ga", "4i", 0.4884, 0, 0.6156]], "relaxed_in": "r²SCAN", "starting_structure": "a calculated one from the Alexandria database"}, "values": {"plasma_frequency_eV": 3.24, "rms_fermi_velocity_1e5_m_per_s": 4.17, "resistivity_times_mean_free_path_1e-16_ohm_m2": 21.3, "lowest_plasma_frequency_eV": 1.83, "highest_plasma_frequency_eV": 4.59, "resistivity_times_mean_free_path_along_best_axis_1e-16_ohm_m2": 11.4, "resistivity_times_mean_free_path_along_worst_axis_1e-16_ohm_m2": 52.9}, "ground_state": {"method": "r²SCAN", "program": "dft", "energy_above_hull_meV_per_atom": 44, "magnetic_order": "none"}, "notes_on_the_results": {"notes": ["The plasma frequency is 4.59 eV along b, 2.64 at 2° from the normal to the ab plane and 1.83 at 2° from a, with a root mean square of 3.24. On their own k-mesh, these sums have 0.60 states per eV and atom at the Fermi level.", "The resistivity times λ is 11.4 × 10⁻¹⁶ Ω m² along b, 29.2 normal to the ab plane and 52.9 along a, with a harmonic mean of 21.3."]}, "run_times": {"this_property": ["r²SCAN single point with band energies, 7 runs (10 atoms, 200 k-points): from 16 s (bands at 82 k-points) to 49 s (bands at 1,713 k-points) on 16 vCPUs, summing to 3.5 min.", "BoltzTraP2, band interpolation and Boltzmann transport, 4 runs (10 atoms, 8 bands): from 3 s (82 irreducible k-points) to 15 s (1,713 irreducible k-points) on 4 vCPUs (AMD EPYC), summing to 25 s.", "Together these used 57 vCPU-minutes."]}}